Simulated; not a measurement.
{"formula": "Ba2CeRuO6", "space_group": "Fm-3m", "property": "electric field gradients and quadrupole couplings", "method": {"name": "r²SCAN", "program": "dft", "known_error": "In our tests on 74 crystals, none a known magnet or with a U, 83 quadrupole couplings lay typically 10% from the measured ones, but small ones can be far off, and in four salts with nearly degenerate d orbitals Fe's Mössbauer splittings were mostly 1.6 to 3 times too large."}, "notes": ["The gradients are for atoms at rest. Vzz is the tensor's principal value of largest size. A coupling is the size of eQVzz/h, for the isotope's tabulated quadrupole moment Q (Stone, IAEA, INDC(NDS)-0833, 2021).", "Spin–orbit coupling is left out, which can move the gradients at and beside Ce. In our tests it moved some heavy elements' by next to nothing, and Bi's in Bi₂Se₃ by over half.", "The gradients are those of the magnetic state, whose order, uneven filling of the orbitals or slight distortion can give a site a gradient or an asymmetry that the structure's symmetry forbids. Where it makes a site's atoms differ, the largest is given. An NQR line leaves out the hyperfine field of that order, which would split it.", "The remaining notes are on the crystal's structure and ground state.", "r²SCAN leaves the 4f electron of trivalent Ce at the Fermi level, which can make an insulator a metal. A partly filled 4f shell has several states in r²SCAN, and a calculation can end in one that is up to 0.1 eV per atom above the lowest.", "Without a U, r²SCAN can turn an insulating oxide or halide with moments into a metal.", "r²SCAN can give a metal moments that are too large, or that the real one lacks, and can choose the wrong order."], "caution": "Some of these results are doubtful; see the notes after them.", "structure": {"cell": {"a": 8.431}, "sites": [["Ba", "8c", 0.25, 0.25, 0.25], ["Ce", "4a", 0, 0, 0], ["Ru", "4b", 0.5, 0.5, 0.5], ["O", "24e", 0.2638, 0, 0]], "relaxed_in": "r²SCAN", "starting_structure": "a calculated one from the Alexandria database"}, "values": {"sites": {"Ba": {"Vzz_1e21_V_per_m2": -1.78, "asymmetry": 0.0, "isotope": "137Ba", "quadrupole_coupling_size_MHz": 10.2, "highest_NQR_line_MHz": 5.09}, "Ce": {"Vzz_1e21_V_per_m2": null}, "Ru": {"Vzz_1e21_V_per_m2": -15.0, "asymmetry": 0.0, "isotope": "101Ru", "quadrupole_coupling_size_MHz": 166, "highest_NQR_line_MHz": 49.9}, "O": {"Vzz_1e21_V_per_m2": 4.44, "asymmetry": 0.22, "Vzz_axis": "along ⟨100⟩ (along its bonds to Ce and Ru)", "isotope": "17O", "quadrupole_coupling_size_MHz": 2.75, "highest_NQR_line_MHz": 0.816}}}, "ground_state": {"method": "r²SCAN", "program": "dft", "energy_above_hull_meV_per_atom": 0, "magnetic_order": "ferromagnetic", "kind_of_order_is_decided_in_this_method": false}, "notes_on_the_results": {"notes": ["In 10²¹ V/m², Vzz comes out as −0.92 (asymmetry 0.00) at Ce. That isn't given as a value, since the f shell may be partly filled, and this calculation can't be relied on for which of its orbitals are filled.", "By Löwdin's projections, O's p orbital along the axis of Vzz holds 1.53 electrons, and the two across it 1.68 each on average. These counts move charge from anions to cations, so they compare only between sites with like neighbours, and to about 0.03 electron. In our tests an imbalance of under 0.2 electron followed the gradient poorly.", "At Ba and Ru, a coarser mesh of k-points may change the gradient by up to a quarter, or by 0.04 × 10²¹ V/m² where it is small.", "The remaining notes are on the crystal's structure and ground state.", "The magnetic order is undecided, since the lowest states are too close to rank with confidence.", "A distortion to a lower symmetry strains the crystal by up to 0.8% and shifts atoms by up to 0.02 Å, which is averaged out in the structure that is given.", "The ground state leaves out spin–orbit coupling, which is strong on Ru, and can change or remove the moments, and with them the order and any gap."]}, "run_times": {"this_property": ["r²SCAN single point with electric field gradients, 2 runs (10 atoms, spin-polarised): 40 s (11×11×11 k-mesh) and 2.0 min (14×14×14 k-mesh) on 16 vCPUs (Intel Xeon).", "r²SCAN single point (10 atoms, 676 k-points, spin-polarised): 37 s on 16 vCPUs (Intel Xeon).", "Together these used 52 vCPU-minutes."]}}